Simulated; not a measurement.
{"formula": "FePt", "space_group": "P4/mmm", "property": "a calculation that gave no result", "of": {"calculation": "a random alloy's supercell", "settings": {"element": "Fe", "by": "Co", "share": 0.5}}, "method": {"name": "a random alloy's supercell, for the crystal as relaxed in r²SCAN", "program": "dft"}, "notes": ["The remaining notes are on the crystal's structure and ground state.", "r²SCAN can give a metal moments that are too large, or that the real one lacks, and can choose the wrong order."], "structure": {"cell": {"a": 2.732, "c": 3.726}, "sites": [["Fe", "1a", 0, 0, 0], ["Pt", "1d", 0.5, 0.5, 0.5]], "relaxed_in": "r²SCAN", "starting_structure": "a measured one from the Crystallography Open Database"}, "ground_state": {"method": "r²SCAN", "program": "dft", "energy_above_hull_meV_per_atom": 0, "magnetic_order": "ferromagnetic"}, "notes_on_the_results": {"notes": ["It was stopped before it finished."]}, "run_times": {"this_calculation": ["The learned potential PET-OMat, first guess at the structure, which DFT may not use (2 atoms): 11 s on 4 vCPUs (Intel Xeon).", "r²SCAN single point, 14 runs: from 3 s (2 atoms, 360 k-points, spin-polarised) to 51 s (4 atoms, 1,372 k-points, spin-polarised, light settings) on 4 vCPUs (AMD EPYC), summing to 4.5 min.", "r²SCAN single point, 2 runs (8 atoms, spin-polarised, light settings): 16 s (896 k-points) and 30 s (700 k-points) on 16 vCPUs.", "r²SCAN relaxation, 3 runs (spin-polarised): from 24 s (4 atoms, 726 k-points, 5 steps) to 53 s (2 atoms, 3,380 k-points, 5 steps) on 4 vCPUs (AMD EPYC), summing to 2.0 min.", "r²SCAN relaxation, 2 runs (spin-polarised): 27 s (2 atoms, 7,776 k-points, 4 steps) and 47 s (4 atoms, 3,888 k-points, 5 steps) on 16 vCPUs (Intel Xeon).", "r²SCAN single point with band energies (2 atoms, 7,776 k-points, bands at 643 k-points, spin-polarised): 37 s on 4 vCPUs (AMD EPYC).", "The learned potential PET-OMat, relaxations of the shaken end members, with the choice of their supercell (64 atoms): 26 s on 4 vCPUs (Intel Xeon).", "icet and the learned potential PET-OMat, search for a special quasirandom structure, and its relaxation to start DFT from (64 atoms): 21 s on 4 vCPUs (Intel Xeon).", "r²SCAN relaxation, with its SCF unconverged, 2 runs (64 atoms, 48 k-points, spin-polarised): 3.1 to 6.7 h each on 16 vCPUs (AMD EPYC).", "r²SCAN relaxation, out of memory (64 atoms, 48 k-points, spin-polarised): 10 s on 32 vCPUs (AMD EPYC).", "Together these used 158 vCPU-hours."]}}